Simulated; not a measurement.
{"formula": "NaMn2Cl6", "space_group": "C2/m", "property": "effective masses", "method": {"name": "r²SCAN+U without spin–orbit coupling or phonons, as the bare bands' conductivity masses, averaged over each edge's carriers at 300 K", "program": "The DFT code and BoltzTraP2 26.3.1", "known_error": "Our tests don't cover masses that fail their checks, or that are from a gap under 0.1 eV."}, "notes": ["Carrier masses, by BoltzTraP2 on the DFT code's bands in r²SCAN+U without spin–orbit coupling, whose gap is 0.10 eV. They are averaged over the carriers in all of a band edge's valleys at 300 K, with one relaxation time. Below, k is in the reciprocal axes of the conventional cell. The figures in these notes are only a guide, and aren't given as values.", "Values are capped at 50 mₑ. A heavier mass is only rough, and the interpolation's noise can make it far too light.", "These masses can depend strongly on the U, and with the same U two codes differed by a quarter in one of our tests. Real carriers in such a crystal may hop as small polarons, which are left out.", "The remaining notes are on the crystal's structure and ground state.", "In our tests on five chlorides and bromides, the gap in r²SCAN with a U was up to 1.5 eV too narrow.", "r²SCAN+U can choose the wrong magnetic order, or give one to a crystal that really has none."], "caution": "Some of these results are doubtful; see the notes after them.", "values": {"electron_mass_mₑ": null, "hole_mass_mₑ": null}, "structure": {"cell": {"a": 6.557, "b": 10.718, "c": 6.13, "beta": 92.51}, "sites": [["Na", "2a", 0, 0, 0], ["Mn", "4h", 0, 0.3273, 0.5], ["Cl", "4i", 0.3654, 0, 0.2759], ["Cl", "8j", 0.1773, 0.1803, 0.7301]], "relaxed_in": "r²SCAN+U (U = 1.7 eV on Mn)", "starting_structure": "a calculated one from the Alexandria database"}, "ground_state": {"method": "r²SCAN+U", "program": "dft", "energy_above_hull_meV_per_atom": 5, "magnetic_order": "ferromagnetic"}, "notes_on_the_results": {"notes": ["Electrons, whose edge lies at a point near k = (0, 0.7, 0.49): 2.14 mₑ along b, 6.35 at 5° from [101] and 12.4 along [10−1], with a harmonic mean of 4.26. Their density-of-states mass, that of one band with both spins which would hold as many carriers as all their valleys do, is 4.85 mₑ. At the edge's own wavevector, the next band of its spin lies 6.48 eV higher. Among the states within 0.1 eV of the edge, that vertical distance falls to about 5.12 eV. The other spin's edge lies about 3.52 eV higher.", "Holes, whose edge lies at the zone-boundary point k = (0, 0, 0.5): 1.68 mₑ at 18° from [101], 3.52 along b and 64 at 14° from [10−1], with a harmonic mean of 3.36. Their density-of-states mass, that of one band with both spins which would hold as many carriers as all their valleys do, is 4.33 mₑ. At the edge's own wavevector, the next band of its spin lies 0.28 eV lower. Among the states within 0.1 eV of the edge, that vertical distance falls to about 0.21 eV. The other spin's edge lies about 1.00 eV lower.", "With a gap under 0.1 eV the masses are unsure, since a slight error in the levels could close it, or change a light mass greatly.", "The remaining notes are on the crystal's structure and ground state.", "The crystal's relaxation began in space group P-31m with 9 atoms in the primitive cell, and didn't keep that symmetry."]}, "run_times": {"this_property": ["r²SCAN+U single point with band energies, 6 runs (9 atoms, 180 k-points, spin-polarised): from 10 s (bands at 74 k-points) to 24 s (bands at 320 k-points) on 16 vCPUs, summing to 81 s.", "BoltzTraP2, band interpolation and Boltzmann transport (9 atoms, 3 bands, 602 irreducible k-points): 5 s on 4 vCPUs (Intel Xeon).", "Together these used 22 vCPU-minutes."]}}